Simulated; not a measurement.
{"series": "Ions by the loss of OMe from MCl(OMe)2, in the gas", "what_changes": "the central atom, M", "about": "These values are gathered from the members' own records, and the series may have further members that aren't given here. A pair of members is compared in the methods that have both. The methods disagree on it if two put it in opposite orders, each by more than any stated margin, and it's otherwise too close to tell if one is within that margin. Signs are counted likewise. A percentage is null where the mean size is within the margin. Agreement between methods doesn't show that they're right.", "quantities": [{"quantity": "the threshold at 0 K of dissociative attachment, with the electron on what is lost, in eV", "methods_and_checks": ["A threshold is the least energy that an electron has to bring for the parts at rest, with no barrier or resonance calculated, and a negative one means that the step gives out energy. Single points in PySCF, in a triple-zeta basis with diffuse functions (quadruple zeta for CCSD(T)), on ωB97X-D3(BJ) structures, with a shared spin–orbit shift and, unless the value is vertical, zero-point energy. A member may never have been made. Each ion has the lowest form that any start reached. Other isomers weren't searched for, and may lie lower. Thresholds of attachment aren't checked against measurements."], "members": [{"member": "e⁻ + TiCl(OMe)2 → TiCl(OMe) + OCH3⁻", "ωB97M-V": 3.04, "PBE0-D3(BJ)": 3.05, "r²SCAN-D4": 3.17, "B2GP-PLYP-D3(BJ)": 3.15, "CCSD(T)": 3.28}, {"member": "e⁻ + ZrCl(OMe)2 → ZrCl(OMe) + OCH3⁻", "note": "The singlet of ZrCl(OMe) lies too close to its triplet to be sure of its spin.", "ωB97M-V": 3.74, "PBE0-D3(BJ)": 3.65, "r²SCAN-D4": 3.64, "B2GP-PLYP-D3(BJ)": 3.81, "CCSD(T)": 3.82}, {"member": "e⁻ + HfCl(OMe)2 → HfCl(OMe) + OCH3⁻", "ωB97M-V": 3.43, "PBE0-D3(BJ)": 3.69, "r²SCAN-D4": 3.78, "B2GP-PLYP-D3(BJ)": 3.59, "CCSD(T)": 3.45}, {"member": "e⁻ + SiCl(OMe)2 → SiCl(OMe) + OCH3⁻", "ωB97M-V": 1.19, "PBE0-D3(BJ)": 1.44, "r²SCAN-D4": 1.55, "B2GP-PLYP-D3(BJ)": 1.41, "CCSD(T)": 1.34}], "agreement": {"margin": 0.05, "all methods": {"on_each_member's_sign": {"agree": 4, "disagree": 0}, "on_each_pair's_order": {"agree": 5, "disagree": 1}}, "PBE0-D3(BJ) against ωB97M-V": {"on_each_member's_sign": {"agree": 4, "disagree": 0}, "on_each_pair's_order": {"agree": 5, "disagree": 0, "too_close_to_tell": 1}, "mean_difference": 0.107, "mean_absolute_difference_as_percent_of_the_mean_size": 5.4, "mean_absolute_difference_in_changes_between_members_as_percent_of_their_mean_size": 16.0}, "r²SCAN-D4 against ωB97M-V": {"on_each_member's_sign": {"agree": 4, "disagree": 0}, "on_each_pair's_order": {"agree": 5, "disagree": 1}, "mean_difference": 0.185, "mean_absolute_difference_as_percent_of_the_mean_size": 8.2, "mean_absolute_difference_in_changes_between_members_as_percent_of_their_mean_size": 19.9}, "B2GP-PLYP-D3(BJ) against ωB97M-V": {"on_each_member's_sign": {"agree": 4, "disagree": 0}, "on_each_pair's_order": {"agree": 6, "disagree": 0}, "mean_difference": 0.14, "mean_absolute_difference_as_percent_of_the_mean_size": 4.9, "mean_absolute_difference_in_changes_between_members_as_percent_of_their_mean_size": 6.2}, "CCSD(T) against ωB97M-V": {"on_each_member's_sign": {"agree": 4, "disagree": 0}, "on_each_pair's_order": {"agree": 6, "disagree": 0}, "mean_difference": 0.122, "mean_absolute_difference_as_percent_of_the_mean_size": 4.3, "mean_absolute_difference_in_changes_between_members_as_percent_of_their_mean_size": 9.1}}}, {"quantity": "the threshold at 0 K of dissociative ionisation, in eV", "methods_and_checks": ["A threshold is the least energy that an electron has to bring for the parts at rest, with no barrier or resonance calculated, and a negative one means that the step gives out energy. Single points in PySCF, in a triple-zeta basis with diffuse functions (quadruple zeta for CCSD(T)), on ωB97X-D3(BJ) structures, with a shared spin–orbit shift and, unless the value is vertical, zero-point energy. A member may never have been made. Each ion has the lowest form that any start reached. Other isomers weren't searched for, and may lie lower. The check that follows covers only the members that are marked as within it. On 16 measured thresholds of dissociative ionisation (of halomethanes, three hydrides and three carbonyls), ωB97M-V is off by a mean of 0.25 eV (2.1%), which passes the limit of 3% that was set beforehand, as do its trends."], "members": [{"member": "e⁻ + TiCl(OMe)2 → TiCl(OMe)⁺ + OCH3 + 2 e⁻", "note": "ωB97M-V is 0.35 eV from CCSD(T) for this value, so the main value is unsure.", "ωB97M-V": 11.65, "PBE0-D3(BJ)": 11.56, "r²SCAN-D4": 11.62, "B2GP-PLYP-D3(BJ)": 11.76, "CCSD(T)": 12.0}, {"member": "e⁻ + ZrCl(OMe)2 → ZrCl(OMe)⁺ + OCH3 + 2 e⁻", "ωB97M-V": 11.61, "PBE0-D3(BJ)": 11.46, "r²SCAN-D4": 11.44, "B2GP-PLYP-D3(BJ)": 11.72, "CCSD(T)": 11.82}, {"member": "e⁻ + HfCl(OMe)2 → HfCl(OMe)⁺ + OCH3 + 2 e⁻", "ωB97M-V": 11.87, "PBE0-D3(BJ)": 11.7, "r²SCAN-D4": 11.76, "B2GP-PLYP-D3(BJ)": 11.91, "CCSD(T)": 12.0}, {"member": "e⁻ + SiCl(OMe)2 → SiCl(OMe)⁺ + OCH3 + 2 e⁻", "ωB97M-V": 11.81, "PBE0-D3(BJ)": 11.8, "r²SCAN-D4": 11.78, "B2GP-PLYP-D3(BJ)": 11.92, "CCSD(T)": 12.04}], "agreement": {"margin": 0.05, "all methods": {"on_each_member's_sign": {"agree": 4, "disagree": 0}, "on_each_pair's_order": {"agree": 2, "disagree": 1, "too_close_to_tell": 3}}, "PBE0-D3(BJ) against ωB97M-V": {"on_each_member's_sign": {"agree": 4, "disagree": 0}, "on_each_pair's_order": {"agree": 4, "disagree": 1, "too_close_to_tell": 1}, "mean_difference": -0.105, "mean_absolute_difference_as_percent_of_the_mean_size": 0.9, "mean_absolute_difference_in_changes_between_members_as_percent_of_their_mean_size": 57.4}, "r²SCAN-D4 against ωB97M-V": {"on_each_member's_sign": {"agree": 4, "disagree": 0}, "on_each_pair's_order": {"agree": 4, "disagree": 0, "too_close_to_tell": 2}, "mean_difference": -0.085, "mean_absolute_difference_as_percent_of_the_mean_size": 0.7, "mean_absolute_difference_in_changes_between_members_as_percent_of_their_mean_size": 53.2}, "B2GP-PLYP-D3(BJ) against ωB97M-V": {"on_each_member's_sign": {"agree": 4, "disagree": 0}, "on_each_pair's_order": {"agree": 4, "disagree": 0, "too_close_to_tell": 2}, "mean_difference": 0.0925, "mean_absolute_difference_as_percent_of_the_mean_size": 0.8, "mean_absolute_difference_in_changes_between_members_as_percent_of_their_mean_size": 22.3}, "CCSD(T) against ωB97M-V": {"on_each_member's_sign": {"agree": 4, "disagree": 0}, "on_each_pair's_order": {"agree": 2, "disagree": 0, "too_close_to_tell": 4}, "mean_difference": 0.23, "mean_absolute_difference_as_percent_of_the_mean_size": 2.0, "mean_absolute_difference_in_changes_between_members_as_percent_of_their_mean_size": 72.3}}}, {"quantity": "the threshold at 0 K of dissociative attachment, with the electron on what remains, in eV", "methods_and_checks": ["A threshold is the least energy that an electron has to bring for the parts at rest, with no barrier or resonance calculated, and a negative one means that the step gives out energy. Single points in PySCF, in a triple-zeta basis with diffuse functions (quadruple zeta for CCSD(T)), on ωB97X-D3(BJ) structures, with a shared spin–orbit shift and, unless the value is vertical, zero-point energy. A member may never have been made. Each ion has the lowest form that any start reached. Other isomers weren't searched for, and may lie lower. Thresholds of attachment aren't checked against measurements."], "members": [{"member": "e⁻ + TiCl(OMe)2 → TiCl(OMe)⁻ + OCH3", "note": "ωB97M-V is 0.35 eV from CCSD(T) for this value, so the main value is unsure. In the reference determinant of B2GP-PLYP-D3(BJ), TiCl(OMe)⁻ is a mixture of spins (⟨S²⟩ is 0.99, against 0.75 for a pure doublet), which makes B2GP-PLYP-D3(BJ) less sure.", "ωB97M-V": 3.55, "PBE0-D3(BJ)": 3.73, "r²SCAN-D4": 3.86, "B2GP-PLYP-D3(BJ)": 3.9, "CCSD(T)": 3.9}, {"member": "e⁻ + ZrCl(OMe)2 → ZrCl(OMe)⁻ + OCH3", "ωB97M-V": 4.08, "PBE0-D3(BJ)": 4.14, "r²SCAN-D4": 4.25, "B2GP-PLYP-D3(BJ)": 4.27, "CCSD(T)": 4.19}, {"member": "e⁻ + HfCl(OMe)2 → HfCl(OMe)⁻ + OCH3", "ωB97M-V": 4.23, "PBE0-D3(BJ)": 4.25, "r²SCAN-D4": 4.39, "B2GP-PLYP-D3(BJ)": 4.41, "CCSD(T)": 4.32}, {"member": "e⁻ + SiCl(OMe)2 → SiCl(OMe)⁻ + OCH3", "ωB97M-V": 2.33, "PBE0-D3(BJ)": 2.27, "r²SCAN-D4": 2.34, "B2GP-PLYP-D3(BJ)": 2.52, "CCSD(T)": 2.48}], "agreement": {"margin": 0.05, "all methods": {"on_each_member's_sign": {"agree": 4, "disagree": 0}, "on_each_pair's_order": {"agree": 6, "disagree": 0}}, "PBE0-D3(BJ) against ωB97M-V": {"on_each_member's_sign": {"agree": 4, "disagree": 0}, "on_each_pair's_order": {"agree": 6, "disagree": 0}, "mean_difference": 0.05, "mean_absolute_difference_as_percent_of_the_mean_size": 2.3, "mean_absolute_difference_in_changes_between_members_as_percent_of_their_mean_size": 12.2}, "r²SCAN-D4 against ωB97M-V": {"on_each_member's_sign": {"agree": 4, "disagree": 0}, "on_each_pair's_order": {"agree": 6, "disagree": 0}, "mean_difference": 0.162, "mean_absolute_difference_as_percent_of_the_mean_size": 4.6, "mean_absolute_difference_in_changes_between_members_as_percent_of_their_mean_size": 14.6}, "B2GP-PLYP-D3(BJ) against ωB97M-V": {"on_each_member's_sign": {"agree": 4, "disagree": 0}, "on_each_pair's_order": {"agree": 6, "disagree": 0}, "mean_difference": 0.227, "mean_absolute_difference_as_percent_of_the_mean_size": 6.4, "mean_absolute_difference_in_changes_between_members_as_percent_of_their_mean_size": 8.2}, "CCSD(T) against ωB97M-V": {"on_each_member's_sign": {"agree": 4, "disagree": 0}, "on_each_pair's_order": {"agree": 6, "disagree": 0}, "mean_difference": 0.175, "mean_absolute_difference_as_percent_of_the_mean_size": 4.9, "mean_absolute_difference_in_changes_between_members_as_percent_of_their_mean_size": 13.2}}}]}